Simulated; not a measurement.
{"formula": "Li6PuO6", "space_group": "R-3m", "property": "magnetic ground state among collinear orders", "method": {"name": "r²SCAN", "program": "dft", "known_error": "On compounds of Ce, Yb and the actinides in our tests, it told rightly whether a magnet has a net moment or is an antiferromagnet in 29 of 41, and gave moments to 30 of 43 that have no magnetic order."}, "notes": ["The moments are spins alone, and a site's is that within a sphere whose radius is about 0.4 of its atom's shortest bond.", "The values with spin–orbit coupling rest on a further run, with no atom moved and the spins started along c. All the others leave it out. A small change in an actinide's spin doesn't show that the coupling matters little.", "A partly filled 5f shell has several states in r²SCAN, and a calculation can end in one that is up to 0.1 eV per atom above the lowest, with another gap and another ranking of the magnetic orders.", "The moments on plutonium are the spins alone, without the orbital moment, which opposes the spin and is usually as large or larger. The real moments on plutonium, and their order, may be quite different, or they may vanish.", "r²SCAN puts the filled 5f levels of plutonium too high and the empty ones too low, so the real gap may be much wider than r²SCAN's, as it was by 1.5 to 2 eV in our tests of three dioxides.", "The ground state's two gaps alone don't show whether spin–orbit coupling has inverted the bands.", "With spin–orbit coupling a gap in r²SCAN is usually too narrow, unless the bands are inverted, so it needn't be nearer the real one than the gap without."], "caution": "Some of these results are doubtful; see the notes after them.", "structure": {"cell": {"a": 8.313, "c": 7.342}, "sites": [["Li", "18f", 0.3531, 0, 0], ["Pu", "3a", 0, 0, 0], ["O", "18h", 0.1228, 0.8772, 0.1474]], "relaxed_in": "r²SCAN", "starting_structure": "a calculated one, made by putting other elements into a structure from the Materials Project or the Crystallography Open Database and relaxing it with the learned potential PET-OMat"}, "values": {"magnetic_order": "antiferromagnetic", "kind_of_order_is_decided_in_this_method": true, "net_moment_μB_per_formula_unit": 0.0, "site_moments_μB": {"Pu": [2.06, -2.06], "O": [0.06, -0.06]}, "with_spin_orbit": {"sizes_of_spin_moments_μB": {"Pu": 1.83}}, "without_it_on_the_same_k_points": {"sizes_of_spin_moments_μB": {"Pu": 2.06}}, "list_of_orders": [{"order": "the ground state's order (spins opposed in all of the Pu–Pu pairs at 5.39 Å)", "energy_meV_per_magnetic_atom": -1.2}, {"order": "spins opposed in half of the Pu–Pu pairs at 5.39 Å", "energy_meV_per_magnetic_atom": -1.1}, {"order": "spins opposed in 2/3 of the Pu–Pu pairs at 5.39 Å", "energy_meV_per_magnetic_atom": -0.8}, {"order": "spins opposed in 1/3 of the Pu–Pu pairs at 5.39 Å", "energy_meV_per_magnetic_atom": -0.8}, {"order": "parallel spins", "energy_meV_per_magnetic_atom": 0}]}, "ground_state": {"method": "r²SCAN", "program": "dft", "energy_above_hull_meV_per_atom": 1}, "notes_on_the_results": {"notes": ["By their coarse meshes of k-points, the list's energies can be several meV off.", "Spins are opposed in all of the Pu–Pu pairs at 5.39 Å and in none at 6.86 Å. The spins form alternating (001) layers, 2.4 Å apart.", "This is the lowest state found from six collinear starts. The list's distances and energies, per Pu, are from rougher runs with fewer k-points, on the structure relaxed from parallel spins. With the full k-points, and relaxed only where that promised a gain, this state lies 1.0 meV per Pu below parallel spins. Relaxing this order promised next to no gain, so its structure is the one to which the parallel start relaxed. The list leaves out the state without moments, which lies at +355."]}}